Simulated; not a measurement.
{"formula": "La4Ge2Te", "space_group": "I-42d", "property": "electric field gradients and quadrupole couplings", "method": {"name": "r²SCAN", "program": "dft", "known_error": "In our tests on 74 crystals, none a known magnet or with a U, 83 quadrupole couplings lay typically 10% from the measured ones, but small ones can be far off, and in four salts with nearly degenerate d orbitals Fe's Mössbauer splittings were mostly 1.6 to 3 times too large."}, "notes": ["The gradients are for atoms at rest. Vzz is the tensor's principal value of largest size. A coupling is the size of eQVzz/h, for the isotope's tabulated quadrupole moment Q (Stone, IAEA, INDC(NDS)-0833, 2021).", "Spin–orbit coupling is left out, which can move the gradients at and beside Te. In our tests it moved some heavy elements' by next to nothing, and Bi's in Bi₂Se₃ by over half.", "The gradients are those of the magnetic state, whose order, uneven filling of the orbitals or slight distortion can give a site a gradient or an asymmetry that the structure's symmetry forbids. Where it makes a site's atoms differ, the largest is given. An NQR line leaves out the hyperfine field of that order, which would split it."], "caution": "Some of these results are doubtful; see the notes after them.", "structure": {"cell": {"a": 9.525, "c": 9.422}, "sites": [["La", "16e", 0.0706, 0.1747, 0.319], ["Ge", "8d", 0.3662, 0.25, 0.125], ["Te", "4a", 0, 0, 0]], "relaxed_in": "r²SCAN", "starting_structure": "a calculated one from the Alexandria database"}, "values": {"sites": {"La": {"Vzz_1e21_V_per_m2": -6.71, "asymmetry": 0.42, "Vzz_axis": "at 53° to its shortest bond (to Ge)", "isotope": "139La", "quadrupole_coupling_size_MHz": 33.4, "highest_NQR_line_MHz": 7.04}, "Ge": {"Vzz_1e21_V_per_m2": -5.1, "asymmetry": 0.6, "isotope": "73Ge", "quadrupole_coupling_size_MHz": 24.2, "highest_NQR_line_MHz": 3.91}, "Te": {"Vzz_1e21_V_per_m2": 8.46, "asymmetry": 0.0}}}, "ground_state": {"method": "r²SCAN", "program": "dft", "energy_above_hull_meV_per_atom": 36, "magnetic_order": "ferromagnetic", "kind_of_order_is_decided_in_this_method": false}, "notes_on_the_results": {"notes": ["At Ge and Te, a coarser mesh of k-points may change the gradient by up to a quarter, or by 0.04 × 10²¹ V/m² where it is small.", "The remaining notes are on the crystal's structure and ground state.", "The magnetic order is undecided, since the lowest states are too close to rank with confidence. DFT often gives a metal weak moments that the real one lacks, so this one's may not be real."]}, "run_times": {"this_property": ["r²SCAN single point with electric field gradients, 2 runs (14 atoms, spin-polarised): 69 s (6×6×6 k-mesh) and 3.3 min (8×8×8 k-mesh) on 16 vCPUs (AMD EPYC)."]}}